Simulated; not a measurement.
{"formula": "NaLi2GdBi2", "space_group": "P-3m1", "property": "electric field gradients and quadrupole couplings", "method": {"name": "r²SCAN", "program": "dft", "known_error": "In our tests on 74 crystals, none a known magnet or with a U, 83 quadrupole couplings lay typically 10% from the measured ones, but small ones can be far off, and in four salts with nearly degenerate d orbitals Fe's Mössbauer splittings were mostly 1.6 to 3 times too large."}, "notes": ["The gradients are for atoms at rest. Vzz is the tensor's principal value of largest size. A coupling is the size of eQVzz/h, for the isotope's tabulated quadrupole moment Q (Stone, IAEA, INDC(NDS)-0833, 2021, and for Bi arXiv:2503.19488). The gradients are calculated with harder PAW data than usual, which can change the gradients at elements other than Bi by about a tenth.", "Spin–orbit coupling is left out, which can move the gradients at and beside Gd and Bi. In our tests it moved some heavy elements' by next to nothing, and Bi's in Bi₂Se₃ by over half.", "The gradient at Gd is less sure than the known error says: in our tests on three metals, Gd's was 0.4 to 1.6 times the measured one.", "The gradients are those of the magnetic state, whose order, uneven filling of the orbitals or slight distortion can give a site a gradient or an asymmetry that the structure's symmetry forbids. Where it makes a site's atoms differ, the largest is given. An NQR line leaves out the hyperfine field of that order, which would split it.", "The remaining notes are on the crystal's structure and ground state.", "Without spin–orbit coupling, the gap in r²SCAN of a compound of Pb, Bi or Po can be far wider than the real one, as it is in PbTe and Bi₂Te₃.", "With spin–orbit coupling a gap in r²SCAN is usually too narrow, so it needn't be nearer the real one than the gap without.", "r²SCAN can choose the wrong magnetic order, or give one to a crystal that really has none."], "values": {"sites": {"Na": {"Vzz_1e21_V_per_m2": -0.185, "asymmetry": 0.01, "isotope": "23Na", "quadrupole_coupling_size_MHz": 0.466, "highest_NQR_line_MHz": 0.233}, "Li": {"Vzz_1e21_V_per_m2": 0.047, "asymmetry": 0.01, "isotope": "7Li", "quadrupole_coupling_size_MHz": 0.046, "highest_NQR_line_MHz": 0.023}, "Gd": {"Vzz_1e21_V_per_m2": -1.36, "asymmetry": 0.07, "isotope": "155Gd", "quadrupole_coupling_size_MHz": 41.7, "highest_NQR_line_MHz": 20.9}, "Bi": {"Vzz_1e21_V_per_m2": 4.6, "asymmetry": 0.04, "Vzz_axis": "along c", "isotope": "209Bi", "quadrupole_coupling_size_MHz": 47.0, "highest_NQR_line_MHz": 7.83}}}, "structure": {"cell": {"a": 4.735, "c": 7.57}, "sites": [["Na", "1a", 0, 0, 0], ["Li", "2d", "1/3", "2/3", 0.1647], ["Gd", "1b", 0, 0, 0.5], ["Bi", "2d", "1/3", "2/3", 0.74]], "relaxed_in": "r²SCAN", "starting_structure": "a calculated one, made by putting other elements into a structure from the Materials Project or the Crystallography Open Database and relaxing it with the learned potential PET-OMat"}, "ground_state": {"method": "r²SCAN", "program": "dft", "energy_above_hull_meV_per_atom": 0, "magnetic_order": "antiferromagnetic"}, "notes_on_the_results": {"notes": ["By Löwdin's projections, Bi's p orbital along the axis of Vzz holds 1.48 electrons, and the two across it 1.47 each on average. These counts move charge from anions to cations, so they compare only between sites with like neighbours, and to about 0.03 electron. In our tests an imbalance of under 0.2 electron followed the gradient poorly."]}, "run_times": {"this_property": ["r²SCAN single point with electric field gradients (12 atoms, 378 k-points, spin-polarised, 800 eV cutoff): 4.1 min on 16 vCPUs (Intel Xeon).", "r²SCAN single point (12 atoms, 378 k-points, spin-polarised): 48 s on 16 vCPUs (Intel Xeon).", "Together these used 78 vCPU-minutes."]}}